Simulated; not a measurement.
{"material": "amorphous Ge₃₀Te₅₀S₂₀", "nominal_atomic_percent": {"Ge": 30.0, "S": 20.0, "Te": 50.0}, "how_its_cells_were_made": "A learned potential (a NEP) cooled 6 melts of about 100 atoms (starting temperature 1200 K) at 0.7 K/ps, under 0.3 GPa, and another, PET-MAD, annealed them. VASP, in r²SCAN+rVV10 without spin, then relaxed each glass's atoms and volume at 0 K. The melts were cooled under a load, which was chosen to bring six trial glasses near their measured densities. So fast a quench leaves more disorder than a real glass has, and the composition may really crystallise or unmix.", "cell": "Number 5 of 6. One cell's values scatter about the glass's.", "atoms_in_the_cell": {"Ge": 30, "S": 20, "Te": 50}, "structure": {"method": "A learned potential's quench, last relaxed in r²SCAN+rVV10 by our DFT code.", "cubic_cell_side_angstrom": 14.675, "positions_angstrom": {"Ge": [[2.31, 13.3, 13.29], [14.04, 7.98, 8.19], [9.95, 13.16, 8.49], [7.99, 12.38, 12.31], [4.63, 2.97, 3.04], [10.84, 7.04, 5.5], [1.15, 3.57, 3.16], [13.91, 2.71, 11.25], [11.5, 10.34, 3.24], [3.86, 3.54, 10.1], [7.17, 4.85, 9.02], [13.23, 2.35, 4.76], [7.59, 4.47, 4.74], [13.08, 14.55, 9.69], [9.03, 9.69, 5.63], [5.65, 9.7, 9.16], [4.5, 2.52, 6.93], [0.93, 0.02, 4.42], [2.96, 11.65, 10.41], [9.62, 14.3, 0.73], [11.49, 4.94, 9.16], [12.62, 12.45, 2.67], [5.16, 10.66, 4.02], [1.4, 0.65, 12.16], [3.99, 8.63, 5.91], [7.54, 11.56, 6.44], [11.25, 14.56, 12.22], [7.37, 11.27, 1.4], [8.77, 10.5, 10.71], [14.24, 9.39, 0.98]], "S": [[6.54, 12.32, 4.58], [2.89, 3.11, 4.5], [1.47, 11.6, 12.09], [8.62, 13.5, 6.7], [11.92, 1.66, 10.46], [9.99, 10.95, 8.84], [4.45, 10.06, 11.01], [12.63, 12.96, 11.12], [12.85, 8.68, 2.59], [6.06, 11.64, 8.16], [3.27, 10.65, 5.21], [2.74, 3.55, 8.23], [0.18, 1.15, 6.15], [14.16, 1.22, 13.14], [7.49, 8.74, 9.96], [5.07, 10.84, 1.83], [4.29, 8.28, 8.09], [8.7, 7.62, 6.29], [5.9, 8.66, 4.71], [14.33, 4.45, 4.5]], "Te": [[13.81, 4.01, 0.06], [7.09, 14.15, 1.33], [9.81, 8.53, 14.31], [13.68, 4.08, 8.03], [0.07, 8.26, 5.68], [10.49, 3.62, 2.46], [10.28, 12.25, 13.91], [2.84, 2.82, 12.4], [6.02, 5.43, 6.55], [4.39, 6.06, 10.84], [2.28, 6.68, 5.5], [10.81, 9.22, 11.76], [1.5, 11.48, 8.26], [10.18, 4.24, 5.32], [7.5, 5.66, 2.37], [14.56, 12.25, 4.37], [4.79, 5.58, 2.66], [11.55, 10.44, 5.85], [11.84, 5.62, 1.15], [6.76, 2.04, 4.26], [9.23, 6.18, 11.5], [4.36, 13.85, 10.49], [13.7, 8.09, 13.49], [4.01, 1.45, 1.04], [3.13, 8.88, 14.15], [1.67, 12.82, 1.11], [1.57, 4.89, 0.95], [10.92, 14.33, 3.02], [6.01, 2.28, 9.27], [14.51, 1.35, 2.43], [7.24, 9.43, 14.08], [4.88, 13.41, 13.21], [6.79, 2.02, 0.11], [0.81, 0.84, 9.6], [1.58, 7.11, 12.68], [9.44, 3.44, 8.55], [1.9, 8.77, 1.9], [11.8, 5.2, 11.75], [11.43, 7.44, 8.22], [9.83, 1.95, 14.29], [3.76, 14.47, 7.12], [12.13, 14.05, 7.37], [9.06, 9.38, 2.96], [7.73, 3.9, 12.2], [5.67, 5.41, 13.21], [8.91, 14.36, 10.59], [14.02, 10.25, 9.45], [3.5, 14.16, 4.43], [13.8, 12.07, 0.29], [0.46, 5.96, 9.41]]}}, "density": {"method": "The volume that VASP's r²SCAN+rVV10 gave after the learned potential's quench.", "known_error": "It was about 4% under the measured density in 32 chalcogenide glasses and films.", "g_per_cm3": 4.83}, "thermal_conductivity": {"method": "Calculated by the harmonic theory of Allen and Feldman, in r²SCAN+rVV10 without spin, by our plane-wave PAW DFT code. That relaxed the cell's atoms again at its volume, to 0.003 eV/Å, and found its force constants by perturbation theory, at 300 eV and Γ. They were interpolated to 4×4×4 wavevectors, with the long-ranged forces of the Born charges. A mode's diffusivity sums its couplings to the others by the heat flux, and we gave that sum's delta function a Gaussian's standard deviation of 0.37 meV, which is four spacings of the lower half of the modes. The modes have Bose–Einstein statistics, and the structure is frozen at every temperature. Anharmonicity, the long free paths of sound waves, any electrons' heat and a film's interfaces are left out.", "known_error": "It usually reads low, and it failed its check on changes. For about 35 chalcogenide glasses and films at room temperature, it gave a median of about 0.75 of the measured value, and 0.6 to 1.15 for eight in ten. Most bulk selenides read about 0.7, as did Ge₂Sb₂Te₅, the best-measured film, while one laboratory's films and two Te-rich glasses mostly read high. It followed the changes among bulk Ge–Ga–Se glasses, but among like tellurides it did worse than assuming none. Other temperatures are unchecked, and many such glasses soften or crystallise below 600 K.", "at_300_k_w_per_m_k": 0.124, "along_x_y_and_z_at_300_k_w_per_m_k": [0.135, 0.117, 0.119], "by_temperature_w_per_m_k": {"100 K": 0.115, "150 K": 0.12, "200 K": 0.122, "250 K": 0.123, "300 K": 0.124, "400 K": 0.124, "500 K": 0.125, "600 K": 0.125}}, "dielectric_response": {"method": "Perturbation theory in r²SCAN+rVV10 by our DFT code, on one shifted k-point, with the ions' part from the harmonic modes at Γ. One soft mode can dominate that part in a cell.", "known_error": "These weren't checked against measurements, and defect levels in a quenched cell's gap can inflate them. In 99 chalcogenide cells the electronic constant was a median 6% above that of a method in VASP, and the static one 9%. In this cell, the program warned that the k-points may be too few for this response.", "electronic_dielectric_constant": 12.6, "static_dielectric_constant": 23.5, "mean_born_charges_e": {"Ge": 2.39, "S": -1.97, "Te": -0.65}}, "run_times": ["r²SCAN+rVV10 relaxation, perturbation theory with a field and Allen–Feldman sums in our DFT code (100 atoms): 1,146 s on 16 vCPUs (AMD EPYC)."]}